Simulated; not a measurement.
{"material": "amorphous SiO₂", "defect": "interstitial Cl", "method": "These results are calculated by density functional theory, in the hybrid HSE06 unless a key names another functional. The film is modelled by 6 periodic cells, with no surface, which were chosen from 12 for a low energy, a wide gap and few dangling bonds. First the learned potential PET-MAD-S 1.6 quenched them from the melt at about 80 K/ps, with springs to keep hot anions from pairing. r²SCAN then aged each by keeping whichever of over 100 local disturbances lowered it, and r²SCAN+rVV10 relaxed it to zero stress. Plain r²SCAN then relaxed its atoms once more. Each site is a random hollow of a cell. The film only relaxes about the defect, and isn't melted or annealed with it, so an impurity that was there during growth may be bonded otherwise. The search can move the defect by a bond or more, and to another place at each charge. Our plane-wave PAW DFT code relaxed each charge at fixed volume and spin, first in r²SCAN (500 eV) from distorted starts and from the neighbouring charges' structures, and then in HSE06 (450 eV) from the best of those, at the k-point (¼, ¼, ¼), with Γ too for the band edges. Spin–orbit coupling and zero-point motion are left out. Charged cells have Kumagai and Oba's correction, and vertical levels that of Gake et al., both in our own code, with the film's dielectric constants from perturbation theory in r²SCAN, at Γ in one to three of its cells.", "known_error": "In our tests, mostly on vacancies, H and main-group guests in oxides and nitrides, a site's thermodynamic level in HSE06 moved by 0.05 eV in VASP at the same structures (root mean square), by 0.2 in a cell four times as large, and by 0.2 with 60% more starts, which moved a mean of six sites by 0.1. Most hardly moved, and a few by 1 eV or more. Those starts moved HSE06's vertical levels by 0.4 eV, and formation energies in both HSE06 and r²SCAN by 0.2, apart from two sites in Si₃N₄. Where we compared them, HSE06's gaps of such cells lay from about 1.5 eV under measured ones (SiO₂ and AlN) to about 1 over (Nb₂O₅), so whether a level near an edge is in a real film's gap isn't settled.", "check_against_measurements": "In HSE06, eleven vertical levels in amorphous oxides were 0.9 eV from measured absorption, photoemission and detrapping energies (root mean square), which misses our bar of 0.6, though an absorption also has the attraction that these leave out. The error in a change was 1.2 eV, against 2.1 for predicting none. HSE06's thermodynamic levels in two silicate glasses failed against redox potentials in melts: under 80% of pairs were in order, and changes were worse than predicting none. A melt compensates each charge and these cells don't, and the errors follow the defect's charge, by about 1 eV for each unit.", "warnings": ["Some of these results are doubtful; see the notes after them."], "definitions": "A level is the Fermi level at which two relaxed charges are equal in energy, whatever barrier lies between them. A vertical level keeps the atoms of its first charge, and has no attraction between electron and hole. Each method's edges are its own highest filled and lowest empty levels of the same cell with nothing added. They can be tail states, and they and the film's own traps can lie on the miscoordinated atoms that a fast quench leaves. U is the level at which a charge gains an electron less that at which it loses one. It is given only at sites where every carrier is on or beside the defect, so its mean needn't be the difference of the mean levels. A carrier counts as spread if under about half of it lies in a sphere of 15 atoms' volume. So small a cell can't hold a shallow, hydrogen-like state. A state with no unpaired electron is spin-restricted. Each method has its own state of each charge, which is the lowest that it found, except that one with a spread carrier has to be 0.7 eV lower to count, and one with a carrier trapped elsewhere 0.5 eV. Charges that weren't tried can be lower, as the film itself can trap further carriers. A bond is any contact within 0.45 Å of the covalent radii's sum that no third atom bridges at over 80°. Formation energies have the Fermi level at the method's own valence edge, and exchange atoms with Cl₂ molecules. They leave out what the glass itself gained, where undoing the defect shows a gain. An atom's spin or share is that in its Voronoi cell.", "charges_tried": ["+1", "0", "−1"], "site": "6 of 6", "place_angstrom": [7.67, 9.3, 7.71], "the_host_cells_atoms_by_number_of_bonds_in_r2scan": {"O": {"2": 72}, "Si": {"4": 36}}, "structure_before_relaxing_made_from_the_r2scan_host": {"lattice_angstrom": [[11.895, -0.315, -0.535], [-0.315, 11.763, -0.245], [-0.535, -0.245, 11.568]], "positions_angstrom": {"O1": [7.01, 2.31, 7.44], "O2": [3.79, 7.68, 5.48], "O3": [6.27, 6.72, 5.61], "O4": [5.13, 6.77, 0.76], "O5": [3.93, 9.84, 2.13], "O6": [6.2, 2.15, 0.77], "O7": [4.77, 0.91, 2.58], "O8": [8.99, 0.63, 6.83], "O9": [10.83, 5.07, 5.82], "O10": [11.4, 1.51, 8.77], "O11": [4.18, 3.23, 3.4], "O12": [0.66, 2.2, 5.0], "O13": [10.05, 10.08, 6.47], "O14": [0.04, 6.63, 8.41], "O15": [2.13, 10.5, 0.28], "O16": [8.41, 5.44, 6.81], "O17": [2.08, 1.24, 6.97], "O18": [3.14, 10.77, 6.29], "O19": [2.69, 3.73, 0.5], "O20": [10.22, 3.77, 8.01], "O21": [8.09, 3.7, -0.16], "O22": [11.34, 9.87, 0.41], "O23": [8.19, 1.07, -0.55], "O24": [7.39, 6.51, 1.95], "O25": [7.14, 1.1, 5.07], "O26": [2.71, 5.65, 10.67], "O27": [1.07, 5.8, 0.58], "O28": [11.13, 7.71, 5.82], "O29": [10.66, 0.18, 4.89], "O30": [2.34, 1.82, 2.39], "O31": [4.39, 5.68, 4.0], "O32": [10.57, 6.44, 10.13], "O33": [2.72, 7.92, 7.86], "O34": [10.15, 0.17, 10.63], "O35": [3.76, 1.35, 0.21], "O36": [8.92, 3.07, 5.81], "O37": [5.31, 3.92, 5.64], "O38": [3.78, 5.61, 7.1], "O39": [8.96, 4.37, 2.26], "O40": [5.44, 11.28, 0.52], "O41": [9.53, -0.34, 1.28], "O42": [0.64, 4.11, 9.96], "O43": [2.88, 8.02, 0.55], "O44": [6.59, 4.36, 3.34], "O45": [10.07, 8.13, 8.19], "O46": [5.7, 10.63, 5.77], "O47": [10.46, 4.79, 0.2], "O48": [4.04, 7.93, 10.1], "O49": [5.84, 2.22, 9.77], "O50": [2.49, 10.02, 9.41], "O51": [0.55, 3.34, 7.46], "O52": [8.44, 6.0, 4.28], "O53": [2.68, 3.6, 5.96], "O54": [6.37, 9.0, 1.28], "O55": [4.45, 3.1, 7.88], "O56": [3.46, 1.0, 4.77], "O57": [0.42, 8.62, 10.13], "O58": [10.0, 2.28, 0.91], "O59": [5.52, 7.82, 3.32], "O60": [1.1, 1.72, 0.12], "O61": [11.25, 7.17, 1.14], "O62": [8.12, 10.59, 4.76], "O63": [6.15, 10.86, 3.13], "O64": [8.51, 7.96, 6.07], "O65": [1.36, 9.08, 2.39], "O66": [5.13, 0.51, 7.88], "O67": [4.7, 9.65, 8.07], "O68": [0.16, 11.23, 9.79], "O69": [-0.16, 0.5, 3.05], "O70": [0.94, 11.39, 4.85], "O71": [10.65, 9.41, 2.6], "O72": [1.41, 6.48, 6.14], "Si73": [6.69, 2.12, 11.11], "Si74": [2.58, 0.16, 5.86], "Si75": [11.22, 7.31, 8.96], "Si76": [-0.22, 8.99, 2.05], "Si77": [2.59, 9.38, 1.37], "Si78": [11.45, 6.03, 0.0], "Si79": [4.05, 4.07, 6.67], "Si80": [5.48, 10.26, 1.8], "Si81": [9.93, 8.48, 6.62], "Si82": [5.12, 0.99, 1.01], "Si83": [1.14, 10.05, 10.3], "Si84": [6.65, 11.24, 4.6], "Si85": [9.39, 3.79, 0.82], "Si86": [8.01, 1.81, 6.27], "Si87": [10.57, 10.74, 1.59], "Si88": [7.88, 6.53, 5.71], "Si89": [9.61, 0.86, 0.18], "Si90": [4.62, 10.83, 6.95], "Si91": [1.51, 4.69, 11.2], "Si92": [9.32, 11.23, 5.64], "Si93": [5.01, 7.03, 4.63], "Si94": [6.11, 7.49, 1.82], "Si95": [2.91, 6.91, 6.63], "Si96": [7.85, 5.31, 2.94], "Si97": [2.47, 2.16, 0.8], "Si98": [-0.25, 3.35, 8.85], "Si99": [0.13, 0.71, 4.62], "Si100": [1.46, 2.62, 6.36], "Si101": [9.59, 4.33, 6.61], "Si102": [5.17, 4.27, 4.07], "Si103": [5.61, 2.02, 8.21], "Si104": [-0.3, 0.79, 10.53], "Si105": [3.52, 8.88, 8.88], "Si106": [3.64, 1.73, 3.36], "Si107": [3.45, 6.96, 11.27], "Si108": [-0.07, 6.61, 6.78], "Cl109": [7.67, 9.3, 7.71]}}, "gap_in_hse06_ev": 7.48, "gap_in_r2scan_ev": 6.37, "levels": [{"charges": "+1/0", "above_valence_edge_in_hse06_ev": 1.96, "below_conduction_edge_in_hse06_ev": 5.53, "above_valence_edge_in_r2scan_ev": 0.94, "notes_on_hse06": ["Here the spin changes on the atoms beside the Cl, and hardly on the Cl itself."]}, {"charges": "0/−1", "above_valence_edge_in_hse06_ev": 3.52, "below_conduction_edge_in_hse06_ev": 3.96, "above_valence_edge_in_r2scan_ev": 2.63, "notes_on_hse06": ["Here the spin changes on the atoms beside the Cl, and hardly on the Cl itself."]}], "vertical_levels": [{"from_charge": "+1", "to_charge": "0", "above_valence_edge_in_hse06_ev": 5.6, "below_conduction_edge_in_hse06_ev": 1.88}, {"from_charge": "0", "to_charge": "+1", "above_valence_edge_in_hse06_ev": -0.53, "below_conduction_edge_in_hse06_ev": 8.01, "notes_on_hse06": ["Here it lies within the valence band."]}, {"from_charge": "0", "to_charge": "−1", "above_valence_edge_in_hse06_ev": 5.33, "below_conduction_edge_in_hse06_ev": 2.16}, {"from_charge": "−1", "to_charge": "0", "above_valence_edge_in_hse06_ev": 1.46, "below_conduction_edge_in_hse06_ev": 6.02}], "u_by_charge_in_hse06_ev": {"0": 1.57}, "states_in_hse06": [{"charge": "+1", "unpaired_electrons": 0, "carriers": "on or beside the defect", "lowest_of_the_charges_tried_at_fermi_levels": "below 1.96 eV", "formation_energy_in_hse06_ev": -0.74, "formation_energy_in_r2scan_ev": 0.0, "correction_included_in_hse06_ev": 0.55, "bonds_of_the_added_Cl": "O at 1.64, Si at 2.31 Å", "new_bonds_between_anions": ["O71–Cl109 at 1.64 Å"], "other_minima": [{"uncorrected_energy_over_this_in_hse06_ev": 0.17, "unpaired_electrons": 0}], "unpaired_electrons_tried_in_either_method": [0, 2], "starts": {"HSE06": 2, "r²SCAN": 37}, "largest_force_ev_per_angstrom": 0.032, "relaxed_positions_of_atoms_that_moved_over_0.15_angstrom": {"O1": [6.91, 2.45, 7.37], "O8": [8.85, 0.69, 6.96], "O13": [9.75, 10.05, 6.82], "O19": [2.87, 3.64, 0.37], "O22": [11.12, 9.6, 0.96], "O23": [8.24, 1.14, -0.71], "O27": [1.22, 5.66, 0.56], "O28": [10.99, 7.81, 6.0], "O29": [10.8, 0.08, 5.33], "O32": [10.63, 6.27, 10.21], "O34": [10.23, 0.11, 10.75], "O35": [3.87, 1.25, 0.17], "O40": [5.63, 11.31, 0.55], "O41": [9.38, -0.4, 1.19], "O43": [2.93, 8.06, 0.41], "O45": [9.88, 7.95, 8.36], "O47": [10.62, 4.6, 0.31], "O49": [5.86, 2.39, 9.74], "O57": [0.25, 8.65, 10.2], "O58": [9.91, 2.19, 1.01], "O61": [11.44, 6.95, 1.19], "O64": [8.37, 7.94, 6.15], "O65": [1.55, 8.97, 2.4], "O69": [-0.48, 0.35, 3.32], "O71": [11.22, 8.49, 3.28], "O72": [1.31, 6.64, 6.12], "Si76": [-0.01, 8.68, 2.27], "Si78": [11.59, 5.84, 0.03], "Si81": [9.74, 8.44, 6.84], "Si87": [10.29, 10.73, 1.71], "Si91": [1.65, 4.6, 11.12], "Si92": [9.24, 11.26, 5.9], "Si97": [2.58, 2.09, 0.72], "Si99": [0.08, 0.65, 4.82], "Cl109": [9.21, 8.95, 14.91]}}, {"charge": "0", "unpaired_electrons": 1, "carriers": "on or beside the defect", "lowest_of_the_charges_tried_at_fermi_levels": "above 1.96 eV and below 3.52 eV", "formation_energy_in_hse06_ev": 1.22, "formation_energy_in_r2scan_ev": 0.94, "bonds_of_the_added_Cl": "Si at 2.05 Å", "atoms_with_most_spin": [{"atom": "O71", "spin": 0.82, "from_the_added_atom_angstrom": 2.5, "bonds": "Si at 1.64 Å"}, {"atom": "Cl109", "spin": 0.15}], "unpaired_electrons_tried_in_either_method": [1], "starts": {"HSE06": 2, "r²SCAN": 33}, "largest_force_ev_per_angstrom": 0.014, "relaxed_positions_of_atoms_that_moved_over_0.15_angstrom": {"O1": [6.88, 2.47, 7.34], "O5": [4.05, 9.97, 1.97], "O6": [6.41, 2.22, 0.71], "O7": [4.97, 1.04, 2.58], "O8": [8.82, 0.71, 7.06], "O9": [10.73, 5.19, 5.88], "O12": [0.47, 2.1, 5.04], "O13": [9.61, 10.01, 7.04], "O16": [8.28, 5.37, 6.85], "O19": [2.91, 3.65, 0.35], "O21": [8.27, 3.77, -0.23], "O22": [11.26, 9.69, 1.05], "O23": [8.32, 1.19, -0.77], "O27": [1.26, 5.65, 0.65], "O28": [10.96, 7.84, 6.11], "O29": [10.89, -0.02, 5.63], "O30": [2.45, 1.68, 2.23], "O32": [10.7, 6.27, 10.3], "O34": [10.29, 0.18, 10.68], "O35": [4.0, 1.28, 0.16], "O37": [5.15, 3.94, 5.6], "O38": [3.6, 5.62, 7.02], "O40": [5.75, 11.37, 0.58], "O41": [9.43, -0.41, 1.08], "O43": [2.97, 8.12, 0.38], "O45": [9.82, 7.85, 8.44], "O47": [10.67, 4.69, 0.46], "O48": [4.15, 7.88, 9.98], "O49": [5.89, 2.43, 9.73], "O53": [2.54, 3.59, 5.87], "O57": [0.26, 8.65, 10.16], "O60": [1.32, 1.7, -0.06], "O61": [11.56, 7.05, 1.28], "O62": [8.18, 10.7, 4.95], "O64": [8.34, 7.89, 6.2], "O65": [1.66, 9.03, 2.43], "O69": [-0.81, 0.23, 3.55], "O71": [11.51, 8.59, 3.47], "O72": [1.26, 6.65, 6.14], "Si73": [6.82, 2.24, 11.0], "Si75": [11.15, 7.2, 9.09], "Si76": [0.07, 8.79, 2.43], "Si77": [2.7, 9.44, 1.27], "Si78": [11.66, 5.91, 0.16], "Si79": [3.9, 4.09, 6.61], "Si80": [5.64, 10.29, 1.8], "Si81": [9.68, 8.41, 6.93], "Si82": [5.36, 1.05, 1.01], "Si87": [10.12, 10.56, 1.8], "Si91": [1.65, 4.62, 11.15], "Si92": [9.23, 11.22, 6.06], "Si97": [2.67, 2.08, 0.67], "Si99": [-0.04, 0.54, 4.92], "Si108": [-0.18, 6.73, 6.88], "Cl109": [8.58, 8.83, 14.36]}}, {"charge": "−1", "unpaired_electrons": 0, "lowest_of_the_charges_tried_at_fermi_levels": "above 3.52 eV", "formation_energy_in_hse06_ev": 4.74, "formation_energy_in_r2scan_ev": 3.58, "correction_included_in_hse06_ev": 0.28, "bonds_of_the_added_Cl": "Si at 2.29 Å", "unpaired_electrons_tried_in_either_method": [0], "starts": {"HSE06": 1, "r²SCAN": 26}, "largest_force_ev_per_angstrom": 0.017, "relaxed_positions_of_atoms_that_moved_over_0.15_angstrom": {"O6": [6.07, 2.16, 0.68], "O8": [9.23, 0.83, 6.62], "O18": [3.34, 10.76, 6.36], "O23": [8.18, 1.01, -0.29], "O29": [10.8, -0.02, 4.77], "O36": [8.9, 3.2, 5.68], "O41": [9.64, -0.34, 1.45], "O46": [5.62, 10.66, 5.52], "O49": [6.05, 2.14, 9.71], "O55": [4.62, 3.25, 7.97], "O63": [6.27, 10.92, 2.99], "O66": [5.05, 0.68, 7.72], "O69": [0.08, 0.37, 3.05], "O70": [1.13, 11.31, 4.91], "Si74": [2.77, 0.11, 5.94], "Si89": [9.64, 0.85, 0.33], "Si90": [4.94, 10.86, 7.03], "Si99": [0.32, 0.59, 4.64], "Cl109": [7.03, 10.87, 7.96]}}], "notes_on_the_results": {"warnings": ["HSE06 often shares a hole between two O in silica, as at five of our six sites of Al there, where spin resonance finds it on one."]}}